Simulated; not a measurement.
{"conductor": "Co (hcp)", "space_group": "P6_3/mmc (194)", "shape": "a free-standing (0001) film", "atoms_in_the_bare_cut's_repeat": "Co", "nominal_thickness_nm_at_PBEsol's_lattice": 0.2, "series": ["The (0001) films of Co (hcp)"], "about": "The ballistic conductance counts the channels that are open along the current, with the atoms at rest. It's the most that this perfect periodic structure could pass, with ideal contacts, and isn't a resistivity: a real line conducts far less once it's longer than a mean free path, and roughness can scatter its surface's states most.", "method": "Plane-wave PAW DFT in VASP, in PBEsol, r²SCAN and RPBE, at 450 eV, with the datasets Co, about 15 Å of vacuum and no dipole correction. The structure is PBEsol's, and in r²SCAN and RPBE it's scaled evenly to that method's own bulk volume, without being relaxed again. The self-consistent run, which gives the work function, has a Gaussian smearing of 0.06 eV, and k-points that span 60 Å or more. In its fixed potential we took the bands and their slopes at 1220 k-points in PBEsol, on a mesh that is 3 times as fine near the Fermi level. Our own script then continued each level linearly across its cell of that mesh, found the chemical potential at 300 K, and averaged the number of open channels over the electrons' energies. The bulk's values are calculated likewise, along the same direction. The nominal thickness is that of a layer that holds the conductor's atoms at the bulk's mean volume for an atom. The excess energy is at 0 K, over as much of the bulk crystal as its atoms make. 1 fΩ m² is 10⁻¹⁵ Ω m², and one quantum is 77.5 µS.", "structure_found_by": "It's a flat cut through the crystal. It keeps PBEsol's bulk lattice along its plane, in the shortest repeat. PBEsol relaxed all its atoms, both as cut and from a shaken start with no symmetry. The shaken one ended no lower, to within 3 meV, so PBEsol then relaxed the other. Longer repeats and other packings weren't searched, so it needn't be the lowest form, and a real film might reconstruct or break up. PBEsol's relaxation has 0.1 eV of smearing, and k-points that span 40 Å or more. With those it also tried a start with parallel moments. As in the bulk, it was relaxed with moments, and the lowest state was kept. The other methods start from its moments. Each method's final run also started from larger moments, whose state is taken, with no further relaxation, if it's over 3 meV lower. Another magnetic order may be lower still.", "tests": "Our sums gave free electrons' exact conductance within 1% in one, two and three dimensions, but they can miscount at a node or a small gap, usually upwards, unless the mesh there is very fine. Several metals' bulk conductances are within about 1% of those that a second code, our DFT code, gave by another method, and CoSi's and CuAl2's within 3%. A finer mesh moved most tested bulks' by at most about 1%. In seven films, of Cu, Ru, Mo, NiAl, MoP, CoSi and NbAs, a cutoff of 600 eV, 5 Å more vacuum, denser k-points or a finer mesh for the bands moved r²SCAN's conductance by at most 1.1%, its excess energy by 0.4% and its work function by 0.03 eV (0.7%). ", "lab_check": "The conductance hasn't been checked against measurements. The work functions missed our check, on 24 clean faces of ten elements, in films of 1.5 nm or more, against Derry, Kern and Worth's recommended values (as arXiv:1902.07811 quotes them). On average r²SCAN's were 0.28 eV (5.9%) off, PBEsol's 0.20 eV (4.2%) and RPBE's 0.41 eV (8.7%), mostly too low, where our mark was 5%. Their changes between faces were 38 to 43% off, against a mark of 35%, though about 89% had the right sign.", "results": {"PBEsol": {"ballistic_conductance_along": {"[11-20]": {"in_quanta_of_2e2_over_h_per_nm_of_width": 8.11, "per_area_of_the_cross_section_per_fOhm_m2": 3.17, "the_bulk's_per_fOhm_m2": 1.12, "over_the_bulk's": 2.84, "quanta_with_the_chemical_potential_shifted_by_eV": {"-0.2": 7.6, "-0.1": 7.86, "+0.1": 8.24, "+0.2": 8.25}, "percent_in_the_up_spin": 22, "conductivity_over_the_bulk's_if_all_states_had_one_lifetime": 3.2}, "[1-100]": {"in_quanta_of_2e2_over_h_per_nm_of_width": 7.9, "per_area_of_the_cross_section_per_fOhm_m2": 3.09, "the_bulk's_per_fOhm_m2": 1.09, "over_the_bulk's": 2.84, "quanta_with_the_chemical_potential_shifted_by_eV": {"-0.2": 7.4, "-0.1": 7.65, "+0.1": 8.04, "+0.2": 7.99}, "percent_in_the_up_spin": 20, "conductivity_over_the_bulk's_if_all_states_had_one_lifetime": 3.2}}, "density_of_states_at_the_chemical_potential_per_eV_and_atom_of_the_conductor": 1.87, "the_bulk's_density_of_states": 0.832, "work_function_eV": 5.14, "excess_energy_eV_per_atom": 1.759, "excess_energy_per_nominal_surface_J_m2": 2.7, "moments_in_the_atoms'_spheres_muB": {"least": 1.92, "most": 1.92, "sum": 1.92}}, "r²SCAN": {"lengths_scaled_by": 1.0093, "ballistic_conductance_along": {"[11-20]": {"in_quanta_of_2e2_over_h_per_nm_of_width": 6.27, "per_area_of_the_cross_section_per_fOhm_m2": 2.43, "the_bulk's_per_fOhm_m2": 1.06, "over_the_bulk's": 2.29, "quanta_with_the_chemical_potential_shifted_by_eV": {"-0.2": 6.32, "-0.1": 6.5, "+0.1": 5.96, "+0.2": 5.83}, "percent_in_the_up_spin": 29, "conductivity_over_the_bulk's_if_all_states_had_one_lifetime": 2.44}, "[1-100]": {"in_quanta_of_2e2_over_h_per_nm_of_width": 6.16, "per_area_of_the_cross_section_per_fOhm_m2": 2.39, "the_bulk's_per_fOhm_m2": 1.03, "over_the_bulk's": 2.32, "quanta_with_the_chemical_potential_shifted_by_eV": {"-0.2": 6.16, "-0.1": 6.38, "+0.1": 5.76, "+0.2": 5.62}, "percent_in_the_up_spin": 27, "conductivity_over_the_bulk's_if_all_states_had_one_lifetime": 2.44}}, "density_of_states_at_the_chemical_potential_per_eV_and_atom_of_the_conductor": 2.24, "the_bulk's_density_of_states": 0.786, "work_function_eV": 4.41, "excess_energy_eV_per_atom": 1.623, "excess_energy_per_nominal_surface_J_m2": 2.45, "moments_in_the_atoms'_spheres_muB": {"least": 2.03, "most": 2.03, "sum": 2.03}}, "RPBE": {"lengths_scaled_by": 1.0247, "ballistic_conductance_along": {"[11-20]": {"in_quanta_of_2e2_over_h_per_nm_of_width": 7.89, "per_area_of_the_cross_section_per_fOhm_m2": 3.01, "the_bulk's_per_fOhm_m2": 1.07, "over_the_bulk's": 2.82, "quanta_with_the_chemical_potential_shifted_by_eV": {"-0.2": 7.31, "-0.1": 7.59, "+0.1": 8.05, "+0.2": 8.05}, "percent_in_the_up_spin": 22, "conductivity_over_the_bulk's_if_all_states_had_one_lifetime": 2.99}, "[1-100]": {"in_quanta_of_2e2_over_h_per_nm_of_width": 7.69, "per_area_of_the_cross_section_per_fOhm_m2": 2.93, "the_bulk's_per_fOhm_m2": 1.04, "over_the_bulk's": 2.83, "quanta_with_the_chemical_potential_shifted_by_eV": {"-0.2": 7.12, "-0.1": 7.39, "+0.1": 7.87, "+0.2": 7.81}, "percent_in_the_up_spin": 21, "conductivity_over_the_bulk's_if_all_states_had_one_lifetime": 2.99}}, "density_of_states_at_the_chemical_potential_per_eV_and_atom_of_the_conductor": 2.05, "the_bulk's_density_of_states": 0.903, "work_function_eV": 4.79, "excess_energy_eV_per_atom": 1.391, "excess_energy_per_nominal_surface_J_m2": 2.04, "moments_in_the_atoms'_spheres_muB": {"least": 2.01, "most": 2.01, "sum": 2.01}}}, "agreement_on_the_conductance_per_area": {"[11-20]": {"range_across_methods_as_percent_of_their_mean": 26, "it_is": "above the bulk's in every method"}, "[1-100]": {"range_across_methods_as_percent_of_their_mean": 25, "it_is": "above the bulk's in every method"}}, "inside_the_film": {"about": "In PBEsol. The shares of the conductance along [11-20] weigh each state by its projections on the atoms' spheres, which favour d orbitals.", "layers": 1, "percent_of_the_conductance_by_layer_from_the_top": [["Co", 100.0]]}, "structure_in_PBEsol": {"repeat_A": [[2.454, 0.0, 0.0], [1.227, 2.1252, 0.0]], "currents'_directions": {"[11-20]": [1.0, 0.0, 0.0], "[1-100]": [0.0, -1.0, 0.0]}, "atoms_A": [["Co", 1.227, 0.708, 7.5]], "their_moments_muB": [1.86]}, "run_times": ["PBEsol relaxation of a bulk crystal, in VASP, 2 runs (2 atoms): 19 to 57 s each on 16 vCPUs (AMD EPYC).", "PBEsol bands of a bulk crystal, in VASP (2 atoms): 169 s on 16 vCPUs (AMD EPYC).", "r²SCAN relaxation of a bulk crystal, in VASP, 2 runs (2 atoms): 47 to 175 s each on 16 vCPUs (AMD EPYC).", "r²SCAN bands of a bulk crystal, in VASP (2 atoms): 511 s on 16 vCPUs (AMD EPYC).", "RPBE relaxation of a bulk crystal, in VASP, 2 runs (2 atoms): 31 to 58 s each on 16 vCPUs (AMD EPYC).", "RPBE bands of a bulk crystal, in VASP (2 atoms): 154 s on 16 vCPUs (AMD EPYC).", "PBEsol relaxation of a film, in VASP, 3 runs (1 atoms): 12 to 18 s each on 16 vCPUs (AMD EPYC, Intel Xeon).", "PBEsol single point of a film, in VASP, 2 runs (1 atoms): 22 to 62 s each on 16 vCPUs (AMD EPYC).", "PBEsol bands of a film, in VASP (1 atoms): 203 s on 16 vCPUs (Intel Xeon).", "PBEsol single point of a bulk crystal, in VASP (2 atoms): 36 s on 16 vCPUs (AMD EPYC).", "r²SCAN bands of a film, in VASP (1 atoms): 413 s on 16 vCPUs (Intel Xeon).", "r²SCAN single point of a film, in VASP (1 atoms): 60 s on 16 vCPUs (Intel Xeon).", "r²SCAN single point of a bulk crystal, in VASP (2 atoms): 75 s on 16 vCPUs (AMD EPYC).", "RPBE bands of a film, in VASP (1 atoms): 262 s on 16 vCPUs (AMD EPYC).", "RPBE single point of a film, in VASP (1 atoms): 43 s on 16 vCPUs (AMD EPYC).", "RPBE single point of a bulk crystal, in VASP (2 atoms): 36 s on 16 vCPUs (AMD EPYC)."]}